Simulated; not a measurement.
{"film": "amorphous MgSiO₃", "gas": "HCl", "bond": "Mg–O", "reaction": "Mg–O + HCl → Mg–Cl + H–O", "method": "Plane-wave PAW DFT in VASP 6.6.1, at Γ, in fixed periodic cells with one molecule and no spin. The learned potential PET-MAD, with D3(BJ), proposed paths from each bond's roomiest sides, chose the bonds that DFT repeats, and chose the optimiser's steps. r²SCAN+rVV10 converged every minimum and saddle on its own forces at 400 eV, and relaxed down both sides of each saddle. Vibrations, and the energies that an outcome or a doubt quotes, are also at those settings. The other energies are single points at those structures, at 600 eV and with harder PAW datasets for most non-metals, in r²SCAN+rVV10, r²SCAN, rev-vdW-DF2 and PBE0-D3(BJ), of which the last three may prefer other structures. The top and the products were also tried as a triplet and with opposed spins, in r²SCAN+rVV10.", "cells": "The film is modelled by 5 periodic cells, with no surface, which were chosen from 8 for a low energy and a wide gap. They were quenched from the melt, with springs to keep hot anions from pairing: 5 by the learned potential NEP89, under 1 GPa, at a median of about 9 K/ps. The learned potential PET-MAD-S 1.6 then annealed each briefly and kept whichever of 210 or more local disturbances lowered it, and r²SCAN+rVV10 relaxed it to zero stress. This record uses 3 of them, with their atoms relaxed again in VASP.", "atoms_in_a_cell": {"Mg": 22, "O": 66, "Si": 22}, "check_against_measurements": "These reactions missed our check against the literature, which is thin, and covers only H₂O and H₂ at Si–O, Ge–O, Si–Si and Si–N. With zero-point energies, r²SCAN+rVV10's lowest energies of reaction were 0.5 to 1.6 eV under four measured enthalpies, in silica, a sodium silicate and amorphous silicon, with one sign right. That mean error of 1.1 eV, or 530% of their size, misses both our first mark of 35% and the looser 0.3 eV that replaced it. Looking afterwards, we found each measured value between our lowest and typical ones, so these quickly made cells' most strained bonds are probably weaker than those that such measurements see. Only two of three measured orders were right, as H₂ came out harder to free from silicon than from its nitride. Two barriers met their mark of 25% on average, which says little: H₂'s release from silicon was 36% too high, and SiO₂'s typical barrier for H₂O matched a value that a model only extrapolates from the growth of cracks.", "known_errors": "In 14 such reactions of small molecules, all four functionals put the top too low against CCSD(T), by 0.16 to 0.23 eV on average (12 to 18%). So their agreement doesn't bound the error, and a rate may be 10³ to 10⁴ times too high at 25 °C, though tunnelling would raise the true one. Their energies of reaction were 0.03 to 0.05 eV off (4 to 8%). At 26 bonds in films, none of them a sulphide or selenide, our second DFT code agreed in r²SCAN+rVV10 to about 0.01 eV (1 to 2%). So did a 2×2×2 mesh, but for In₂O₃ and silicon's Si–Si, where it was 0.05 to 0.08 eV higher (3 to 13%). The search can miss the molecule's lowest pose near a bond, which leaves a barrier too low. The rest is by the learned potential. In a cell twice as wide, tops moved by 0.05 eV on average (3%) and products by 0.08 eV (13%), mostly down. The choice of random bonds leaves a typical value unsure by about 0.2 eV (11% of a top, and 27% of an energy of reaction), and a lowest value depends on these cells' few most strained bonds. The search is less sure in a film with a metal. In three of six such cases, twice the effort found a top or products 0.3 to 0.4 eV lower (about half the lowest values' mean size). It moved medians by up to 0.4 eV (45% of their mean size) for H₂O, and by up to 1.9 eV (160%) for HBr in Al₂O₃, so a large molecule's typical values in a dense film mean little.", "definitions": "The molecule H–Y splits across one of the film's bonds M–X, to give M–Y and X–H. Here M is Mg, X is O, and Y is the molecule's Cl. At a metal, Y usually ends among several cations, of which M is only one and needn't be the nearest, so a film's different bonds can give much the same products. Energies over the free gas include the strain of making room in a cell of fixed volume, which a surface would spare, and which can outweigh the bonds' own energies in a dense film or for a large molecule. The molecule reacts alone, inside the film. A second molecule, a surface, a charge or a radical can lower the barrier greatly. Other reactions, as where H goes to an atom that isn't bonded to M, weren't searched, and may be easier or end lower. These products too may lie lower once they have moved further apart. The top is the path's highest saddle, and the barrier counts from the lowest minimum found before it, which is usually the intact molecule near the bond or bound to M. Its way through the film to that minimum isn't included, and may be the slower step. The potential also proposed other forms of the molecule and of the products near the path's two ends, and the ways between those and the path weren't followed. The energy of reaction is that of the products' lowest form found. Where the film relaxed lower once the gas was taken away, energies count from that. Rates are for one bond, by harmonic transition-state theory, with no tunnelling or back reaction. Only the molecule, M, X and X's own H vibrate, none more softly than 60 cm⁻¹. A prefactor goes with the barrier as given, and so holds the zero-point term. The rate at 1 bar is the rate once there times the chance that a molecule is there, in equilibrium with an ideal gas, and free energies have each gas at 1 bar. The film needn't last at these temperatures.", "search": "The cells have 313 such bonds. The potential searched 24 at random, and 24 more whose tops or products were their cell's lowest in a quicker look at the rest. At the random ones it found the molecule falling apart once it was put there at 14, products that didn't last at 6, the molecule splitting at another bond first at 2, no path at 1 and other bonds reacting too or instead at 1. Those counts aren't DFT's.", "summary_eV": {"the lowest top over the free gas": {"note": "Of the 6 bonds studied, the molecule splits at another bond first at 2, falls apart from a start with the bond already open at 2 and falls apart with no barrier once it's put there at 2. The lowest start from which it falls apart lies about 0.5 eV under the free gas, in r²SCAN+rVV10."}, "the barrier at the bond with the lowest top": {"note": "Of the 6 bonds studied, the molecule splits at another bond first at 2, falls apart from a start with the bond already open at 2 and falls apart with no barrier once it's put there at 2."}, "the lowest energy of reaction": {"r²SCAN+rVV10": -1.76, "r²SCAN": -1.41, "rev-vdW-DF2": -1.65, "PBE0-D3(BJ)": -1.73, "note": "M and X stay bonded."}, "a typical top over the free gas": {"note": "Of the 3 typical bonds studied, the molecule splits at another bond first at 1, falls apart from a start with the bond already open at 1 and falls apart with no barrier once it's put there at 1."}, "a typical barrier": {"note": "None is given at a metal, where it would mostly measure dragging a bound molecule from another cation to a crowded bond."}, "a typical energy of reaction": {"r²SCAN+rVV10": 0.31, "r²SCAN": 0.64, "rev-vdW-DF2": 0.62, "PBE0-D3(BJ)": 0.17, "note": "It's over 3 bonds. The potential found a path of this reaction's own at only 14 of 24 random bonds. A rearrangement of the film's own is taken out of it. A doubt at one of them: With the gas taken from the path's start, the film relaxes to a form 1.21 eV over its first, so energies over the bare film may be too high by as much."}}, "methods_agree_on": {"the sign of the lowest energy of reaction": true, "the sign of a typical energy of reaction": true, "the order of their energies of reaction": true}, "bonds": [{"cell": 1, "atoms_M_and_X": [2, 26], "chosen_for": "being typical", "outcome": "By DFT, the molecule splits at another bond first, so only these products are given, as DFT relaxed them from the potential's.", "over_the_free_gas_and_the_bare_film_eV": {"products": {"r²SCAN+rVV10": 0.78, "r²SCAN": 1.13, "rev-vdW-DF2": 1.08, "PBE0-D3(BJ)": 0.65}}, "r²SCAN+rVV10": {"zero-point_energies_to_add_eV": {"products": 0.17}, "bare_film": {"M's_neighbours_Å": "O 1.98, O 2.05, O 2.06, O 2.07, O 2.35, O 2.41", "X's_neighbours_Å": "Si 1.64, Mg 2.01, Mg 2.26, Mg 2.35", "angles_at_X_from_M_degrees": [79, 113, 126], "distances_Å": {"M–X": 2.35}, "Bader_charges": {"M": 1.7, "X": -1.65}, "gap_at_Γ_eV": {"r²SCAN+rVV10": 4.46, "PBE0-D3(BJ)": 6.43}}, "products": {"distances_Å": {"M–X": 3.24, "M–Y": 2.53, "Y–H": 2.67, "X–H": 0.97}, "Bader_charges": {"M": 1.69, "X": -1.47, "Y": -0.82, "H": 0.64}, "Y's_neighbours_Å": "Mg 2.37, Mg 2.53", "other_bonds_changed": {"made": {"Mg–O": 3, "Mg–Cl(Y)": 1}, "parted": {"Mg–O": 3, "Mg–O(X)": 1}}, "gap_at_Γ_eV": {"r²SCAN+rVV10": 4.16, "PBE0-D3(BJ)": 6.03}}, "atoms_about_M_in_the_products_Å": "Mg(M) 0.00 0.00 0.00; O 1.75 -0.81 -0.26; O 0.22 1.92 -0.59; O -0.53 -1.76 0.86; O 0.12 0.75 1.90; Cl(Y) -2.33 0.06 -1.00; O -0.23 0.45 -2.63; Mg -0.58 2.60 1.22; Mg -1.02 -0.75 2.67; Si -0.20 2.02 -2.16; O(X) -2.71 -0.11 1.78; O -2.46 2.38 0.46; H(H) -3.14 -0.87 1.37; O -2.17 -2.82 -1.24; Si -3.46 1.28 1.13; Mg -3.80 -1.70 -1.56; O -2.01 0.76 4.14; O -4.82 0.64 0.56; O -3.83 2.04 2.55; O -4.87 -0.01 -2.55", "rates": {"25 °C": {"free_energy_of_reaction_eV": 1.4}, "400 °C": {"free_energy_of_reaction_eV": 1.99}, "900 °C": {"free_energy_of_reaction_eV": 2.75}}}}, {"cell": 1, "atoms_M_and_X": [4, 39], "chosen_for": "being typical", "outcome": "With the bond already open, the molecule falls apart. It was let go from a structure that the potential had relaxed with the molecule held together, which is no minimum, and which r²SCAN+rVV10 at 400 eV puts about 1.6 eV over the free gas. The products' lowest form is 0.11 eV under the path's own end. M and X are still bonded at the path's end, so any barrier to their parting isn't included.", "over_the_free_gas_and_the_bare_film_eV": {"products": {"r²SCAN+rVV10": -0.04, "r²SCAN": 0.29, "rev-vdW-DF2": 0.26, "PBE0-D3(BJ)": -0.14}}, "r²SCAN+rVV10": {"zero-point_energies_to_add_eV": {"products": 0.15}, "bare_film": {"M's_neighbours_Å": "O 1.92, O 1.99, O 2.11, O 2.25, O 2.35, O 2.36", "X's_neighbours_Å": "Si 1.63, Mg 1.92, Mg 2.03", "angles_at_X_from_M_degrees": [127, 128], "distances_Å": {"M–X": 1.92}, "Bader_charges": {"M": 1.71, "X": -1.63}, "gap_at_Γ_eV": {"r²SCAN+rVV10": 4.46, "PBE0-D3(BJ)": 6.43}}, "products": {"distances_Å": {"M–X": 2.87, "M–Y": 2.37, "Y–H": 3.0, "X–H": 0.99}, "Bader_charges": {"M": 1.7, "X": -1.52, "Y": -0.82, "H": 0.65}, "Y's_neighbours_Å": "Mg 2.37, Mg 2.45", "other_bonds_changed": {"made": {"Mg–O(X)": 1, "Mg–O": 3, "Mg–Cl(Y)": 1}, "parted": {"Mg–O": 2, "Mg–O(X)": 1}}, "gap_at_Γ_eV": {"r²SCAN+rVV10": 4.5, "PBE0-D3(BJ)": 6.45}}, "atoms_about_M_in_the_products_Å": "Mg(M) 0.00 0.00 0.00; O -0.54 1.75 -0.87; O -1.78 -1.03 0.21; O 0.99 -1.13 1.63; O -0.48 0.82 2.03; Cl(Y) 1.45 -1.04 -1.55; H(H) -0.99 0.60 -2.14; O 2.26 0.77 0.51; Si -0.13 -0.65 2.78; O(X) -1.44 -0.22 -2.47; Si 2.52 -0.52 1.46; Si -1.96 2.39 -0.42; O -3.19 1.39 -0.48; Mg -3.24 -0.43 -1.33; Mg 0.69 -3.28 -2.18; Si -0.75 -0.86 -3.88; O 0.58 0.17 -4.19; O -0.14 -2.35 -3.81; O -1.85 -0.66 -4.98", "rates": {"25 °C": {"free_energy_of_reaction_eV": 0.55}, "400 °C": {"free_energy_of_reaction_eV": 1.13}, "900 °C": {"free_energy_of_reaction_eV": 1.89}}}, "doubts": ["Some of these results are doubtful; see the notes after them."], "notes_on_the_results": {"doubts": ["With the gas taken from the path's start, the film relaxes to a form 1.21 eV over its first, so energies over the bare film may be too high by as much."]}}, {"cell": 2, "atoms_M_and_X": [4, 50], "chosen_for": "a low top", "outcome": "With the bond already open, the molecule falls apart. It was let go from a structure that the potential had relaxed with the molecule held together, which is no minimum, and which r²SCAN+rVV10 at 400 eV puts about 0.2 eV under the free gas. The products' lowest form is 0.09 eV under the path's own end. In the settled film from which these energies count, M and X have parted with no gas.", "over_the_free_gas_and_the_bare_film_eV": {"products": {"r²SCAN+rVV10": -0.85, "r²SCAN": -0.52, "rev-vdW-DF2": -0.65, "PBE0-D3(BJ)": -0.86}}, "r²SCAN+rVV10": {"zero-point_energies_to_add_eV": {"products": 0.11}, "film_relaxed_lower_by_eV": 0.09, "bare_film": {"M's_neighbours_Å": "O 1.98, O 2.05, O 2.08, O 2.14, O 2.27", "X's_neighbours_Å": "Si 1.62, Si 1.64, Mg 2.23", "angles_at_X_from_M_degrees": [66, 116, 143], "distances_Å": {"M–X": 3.71}, "Bader_charges": {"M": 1.71, "X": -1.68}, "gap_at_Γ_eV": {"r²SCAN+rVV10": 4.16, "PBE0-D3(BJ)": 6.1}}, "products": {"distances_Å": {"M–X": 3.12, "M–Y": 2.57, "Y–H": 3.45, "X–H": 1.09}, "Bader_charges": {"M": 1.72, "X": -1.59, "Y": -0.84, "H": 0.64}, "Y's_neighbours_Å": "Mg 2.50, Mg 2.57", "other_bonds_changed": {"made": {"Mg(M)–O": 1, "Mg–O": 1, "Mg–Cl(Y)": 1}, "parted": {"Mg–O": 1}}, "gap_at_Γ_eV": {"r²SCAN+rVV10": 4.42, "PBE0-D3(BJ)": 6.33}}, "atoms_about_M_in_the_products_Å": "Mg(M) 0.00 0.00 0.00; O 1.80 -0.73 -0.15; O -0.28 -1.91 0.94; O -1.40 0.42 1.60; O 0.14 2.18 0.06; Cl(Y) 0.40 0.17 -2.54; O -2.57 -0.89 -0.41; Mg 1.46 -1.66 1.75; O 0.91 -0.05 2.71; O(X) -0.29 -2.71 -1.51; Si -0.12 -3.25 0.10; H(H) -1.36 -2.69 -1.73; Mg 2.33 -1.40 -2.28; Si -3.45 -1.83 -1.41; O 1.33 -3.95 0.34; O -1.38 -4.26 0.20; O -2.57 -3.00 -2.14; Si 0.32 -3.34 -3.02; O 1.85 -3.36 -2.55; O -0.34 -2.35 -4.08; O 1.62 0.76 -5.17; Mg -1.97 -5.02 -1.60; O -0.62 -4.67 -3.20; Mg -2.16 -3.23 -4.17", "rates": {"25 °C": {"free_energy_of_reaction_eV": -0.31}, "400 °C": {"free_energy_of_reaction_eV": 0.29}, "900 °C": {"free_energy_of_reaction_eV": 1.06}}}}, {"cell": 2, "atoms_M_and_X": [4, 56], "chosen_for": "a low top", "outcome": "Once put beside the bond, the molecule falls apart with no barrier. It was let go from a structure that the potential had relaxed with the molecule held together, which is no minimum, and which r²SCAN+rVV10 at 400 eV puts about 0.5 eV under the free gas. M and X stay bonded in the products.", "over_the_free_gas_and_the_bare_film_eV": {"products": {"r²SCAN+rVV10": -1.35, "r²SCAN": -1.0, "rev-vdW-DF2": -1.24, "PBE0-D3(BJ)": -1.35}}, "r²SCAN+rVV10": {"zero-point_energies_to_add_eV": {"products": 0.15}, "bare_film": {"M's_neighbours_Å": "O 1.91, O 2.05, O 2.13, O 2.21, O 2.24", "X's_neighbours_Å": "Si 1.62, Mg 1.91, Mg 2.13", "angles_at_X_from_M_degrees": [88, 170], "distances_Å": {"M–X": 1.91}, "Bader_charges": {"M": 1.72, "X": -1.64}, "gap_at_Γ_eV": {"r²SCAN+rVV10": 4.24, "PBE0-D3(BJ)": 6.18}}, "products": {"distances_Å": {"M–X": 2.13, "M–Y": 2.45, "Y–H": 2.86, "X–H": 0.99}, "Bader_charges": {"M": 1.71, "X": -1.54, "Y": -0.83, "H": 0.67}, "Y's_neighbours_Å": "Mg 2.45, Mg 2.49", "other_bonds_changed": {"made": {"Mg–Cl(Y)": 1}}, "gap_at_Γ_eV": {"r²SCAN+rVV10": 4.52, "PBE0-D3(BJ)": 6.45}}, "atoms_about_M_in_the_products_Å": "Mg(M) 0.00 0.00 0.00; O 0.13 -1.30 1.58; O 0.12 -1.89 -0.82; O -2.09 -0.25 0.15; O(X) 1.97 0.45 0.67; H(H) 1.78 1.41 0.72; Cl(Y) 1.11 0.87 -2.01; O -1.00 1.13 2.17; Si 0.30 -2.61 0.68; Si -2.36 0.33 1.73; Mg 1.72 -0.78 2.47; O 0.61 3.00 0.61; Mg 2.92 -0.84 -2.08; O -0.01 -1.50 -3.42; Si 3.68 0.27 0.73; O 1.32 0.78 3.46; O 3.93 -1.05 -0.29; O 3.73 -0.24 2.28; Si 1.81 3.96 1.26; O 4.34 1.53 0.10; O 2.75 3.01 2.14; O 2.13 1.55 -4.65", "rates": {"25 °C": {"free_energy_of_reaction_eV": -0.75}, "400 °C": {"free_energy_of_reaction_eV": -0.16}, "900 °C": {"free_energy_of_reaction_eV": 0.6}}}}, {"cell": 2, "atoms_M_and_X": [13, 68], "chosen_for": "low products", "outcome": "By the potential, the molecule splits at another bond first, so only these products are given, as DFT relaxed them from the potential's. M and X stay bonded in the products.", "over_the_free_gas_and_the_bare_film_eV": {"products": {"r²SCAN+rVV10": -1.76, "r²SCAN": -1.41, "rev-vdW-DF2": -1.65, "PBE0-D3(BJ)": -1.73}}, "r²SCAN+rVV10": {"zero-point_energies_to_add_eV": {"products": 0.14}, "bare_film": {"M's_neighbours_Å": "O 1.87, O 1.88, O 2.00, O 2.09", "X's_neighbours_Å": "Si 1.61, Mg 1.88, Mg 2.14", "angles_at_X_from_M_degrees": [118, 119], "distances_Å": {"M–X": 1.88}, "Bader_charges": {"M": 1.68, "X": -1.63}, "gap_at_Γ_eV": {"r²SCAN+rVV10": 4.24, "PBE0-D3(BJ)": 6.18}}, "products": {"distances_Å": {"M–X": 2.09, "M–Y": 2.43, "Y–H": 4.22, "X–H": 0.98}, "Bader_charges": {"M": 1.71, "X": -1.52, "Y": -0.83, "H": 0.67}, "Y's_neighbours_Å": "Mg 2.43, Mg 2.53", "other_bonds_changed": {"made": {"Mg–Cl(Y)": 1, "Mg(M)–O": 1}, "parted": {"Mg–O(X)": 1, "Mg(M)–O": 1}}, "gap_at_Γ_eV": {"r²SCAN+rVV10": 4.44, "PBE0-D3(BJ)": 6.35}}, "atoms_about_M_in_the_products_Å": "Mg(M) 0.00 0.00 0.00; O 0.87 0.04 -1.84; O(X) -0.58 -1.91 -0.63; O 1.43 -0.63 1.43; O -0.62 0.48 2.16; Cl(Y) -1.91 1.46 -0.30; H(H) -0.21 -2.21 -1.48; Si 0.97 0.64 2.47; O -2.43 -1.39 0.87; Si -2.26 -1.96 -0.64; O 2.55 -2.03 -0.45; Mg -2.54 0.84 2.08; O -0.65 2.01 -2.83; O -2.92 -1.04 -1.74; Mg 0.09 -4.02 1.31; O -0.57 -2.75 -3.31; O -2.92 -3.42 -0.85; O -0.06 -4.70 -0.50; O 1.54 -4.17 -2.54; Si 0.91 -3.33 -3.78; O -4.29 3.02 0.65", "rates": {"25 °C": {"free_energy_of_reaction_eV": -1.18}, "400 °C": {"free_energy_of_reaction_eV": -0.62}, "900 °C": {"free_energy_of_reaction_eV": 0.1}}}}, {"cell": 2, "atoms_M_and_X": [19, 71], "chosen_for": "being typical", "outcome": "Once put beside the bond, the molecule falls apart with no barrier. It was let go from a structure that the potential had relaxed with the molecule held together, which is no minimum, and which r²SCAN+rVV10 at 400 eV puts about 2.3 eV over the free gas. By its atoms' positions, the film at the products is in another of this cell's known forms, which with no gas lies 0.31 eV under this bond's reference, so that energy counts from that form. The steps' energies, and any difference from the path's start or end, don't allow for that.", "over_the_free_gas_and_the_bare_film_eV": {"products": {"r²SCAN+rVV10": 0.17, "r²SCAN": 0.5, "rev-vdW-DF2": 0.52, "PBE0-D3(BJ)": 0.02}}, "r²SCAN+rVV10": {"zero-point_energies_to_add_eV": {"products": 0.18}, "bare_film": {"M's_neighbours_Å": "O 2.01, O 2.03, O 2.04, O 2.10, O 2.14", "X's_neighbours_Å": "Si 1.65, Mg 2.10, Mg 2.10, Mg 2.12", "angles_at_X_from_M_degrees": [89, 94, 141], "distances_Å": {"M–X": 2.1}, "Bader_charges": {"M": 1.69, "X": -1.65}, "gap_at_Γ_eV": {"r²SCAN+rVV10": 4.24, "PBE0-D3(BJ)": 6.18}}, "products": {"distances_Å": {"M–X": 3.18, "M–Y": 2.38, "Y–H": 3.37, "X–H": 0.99}, "Bader_charges": {"M": 1.68, "X": -1.52, "Y": -0.83, "H": 0.68}, "Y's_neighbours_Å": "Mg 2.38, Mg 2.44, Mg 2.45", "other_bonds_changed": {"made": {"Mg–O": 7, "Mg–Cl(Y)": 2}, "parted": {"Mg–O": 7, "Mg–O(X)": 1}}, "gap_at_Γ_eV": {"r²SCAN+rVV10": 3.96, "PBE0-D3(BJ)": 5.91}}, "atoms_about_M_in_the_products_Å": "Mg(M) 0.00 0.00 0.00; O -0.35 1.71 -0.95; O -0.53 0.03 1.95; O -0.21 -0.85 -1.87; O 1.99 0.78 0.20; O -2.22 -0.41 -0.58; Cl(Y) -0.12 -2.35 0.38; Mg 1.63 1.95 -1.38; Mg -2.25 -1.41 1.14; Si -1.84 -0.75 -2.12; Si -1.32 2.68 -0.04; Si 2.81 -0.28 1.09; O(X) 2.64 -1.75 0.34; O 1.88 0.07 -2.60; Mg 0.34 -1.73 2.70; O 1.99 -0.48 2.49; H(H) 3.07 -1.73 -0.54; O -1.54 -2.37 2.79; O 1.92 -2.59 -2.45; Si 3.50 0.18 -2.58; O 4.11 -0.90 -1.54; O 4.31 -0.08 1.60; O -0.54 -4.18 -1.88; O 1.81 -3.28 2.75; Mg 2.85 -3.61 0.98; O 1.32 -4.76 0.40; O -1.32 -4.74 1.61; O 3.46 -4.14 -0.97; O 4.80 -3.08 1.43; Si 5.62 -1.49 -1.89", "rates": {"25 °C": {"free_energy_of_reaction_eV": 0.81}, "400 °C": {"free_energy_of_reaction_eV": 1.44}, "900 °C": {"free_energy_of_reaction_eV": 2.25}}}}], "run_times": ["r²SCAN+rVV10 relaxation of the film alone, in VASP, 3 runs (110 atoms): 172 to 231 s each on 16 vCPUs (AMD EPYC).", "a search for the reaction's paths with the learned potential PET-MAD and D3(BJ), 3 runs (112 atoms): 5,526 to 12,838 s each on 8 vCPUs (Intel Xeon).", "r²SCAN+rVV10 search for the saddle and its two sides, in VASP, with the learned potential PET-MAD choosing the steps, 5 runs (112 atoms): 533 to 982 s each on 16 vCPUs (AMD EPYC, Intel Xeon).", "r²SCAN+rVV10 relaxation of the products, in VASP, with the learned potential PET-MAD choosing the steps, 6 runs (112 atoms): 199 to 3,593 s each on 16 vCPUs (AMD EPYC, Intel Xeon).", "r²SCAN+rVV10 relaxation of the film once the gas is taken out, in VASP, with the learned potential PET-MAD choosing the steps, 7 runs (110 atoms): 269 to 1,285 s each on 16 vCPUs (AMD EPYC, Intel Xeon).", "single points in r²SCAN+rVV10, then rev-vdW-DF2, then r²SCAN, then PBE0-D3(BJ), in VASP, 11 runs (2 to 112 atoms): 176 to 1,605 s each on 16 vCPUs (AMD EPYC, Intel Xeon).", "r²SCAN+rVV10 vibrations of the reacting atoms, by finite differences, in VASP, 12 runs (110 to 112 atoms): 417 to 1,570 s each on 16 vCPUs (AMD EPYC, Intel Xeon).", "r²SCAN+rVV10 single points with no spin, opposed spins and as a triplet, in VASP, 6 runs (112 atoms): 513 to 1,180 s each on 16 vCPUs (AMD EPYC).", "r²SCAN+rVV10 relaxation and vibrations of the free gas, in VASP (2 atoms): 303 s on 16 vCPUs (Intel Xeon)."]}